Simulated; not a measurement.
{"formula": "Bi2CuSnS5", "space_group": "Cmc2_1", "property": "band gap", "method": {"name": "HSE06, without phonons or spin–orbit coupling, but for the values that name the coupling", "program": "dft", "known_error": "In our tests HSE06 closed several narrow gaps, of up to 0.3 eV, and an optical one of 0.75 eV. A zero can also be false where the real crystal has a lower symmetry."}, "notes": ["The calculation keeps the crystal's symmetry, so it could miss a gap that needs orbitals or charges to order, or atoms to pair."], "values": {"band_gap_eV": 0.0, "band_gap_with_spin_orbit_eV": 0.0}, "structure": {"cell": {"a": 3.896, "b": 17.137, "c": 12.435}, "sites": [["Bi", "4a", 0, 0.0983, 0], ["Bi", "4a", 0, 0.1422, 0.432], ["Cu", "4a", 0, 0.4973, 0.733], ["Sn", "4a", 0, 0.2024, 0.7353], ["S", "4a", 0, 0.0514, 0.795], ["S", "4a", 0, 0.2901, 0.0914], ["S", "4a", 0, 0.2931, 0.3921], ["S", "4a", 0, 0.366, 0.7792], ["S", "4a", 0, 0.4962, 0.0475]], "relaxed_in": "r²SCAN", "starting_structure": "a calculated one from the Alexandria database"}, "ground_state": {"method": "r²SCAN", "program": "dft", "energy_above_hull_meV_per_atom": 69, "band_gap_eV": 0.0, "band_gap_with_spin_orbit_eV": 0.0, "magnetic_order": "none"}, "notes_on_the_results": {"notes": ["When HSE06 is made self-consistent with spin–orbit coupling, there is still no gap."]}, "run_times": {"this_property": ["HSE06 single point with band energies (18 atoms, 81 k-points, bands at 12 k-points): 60 s on 32 vCPUs (AMD EPYC).", "HSE06 single point (18 atoms, 81 k-points): 39 s on 32 vCPUs (AMD EPYC).", "r²SCAN+SOC single point with band energies (18 atoms, 80 k-points, with a search for the band edges over many further k-points): 68 s on 16 vCPUs (AMD EPYC).", "HSE06+SOC single point with band energies (18 atoms, 81 k-points, bands at 5 k-points): 19 min on 16 vCPUs (AMD EPYC).", "Together these used 6.2 vCPU-hours."]}}